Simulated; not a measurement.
{"formula": "Ti4Ni3Pd2", "space_group": "C2/m", "property": "plasma frequency and Fermi velocity", "method": {"name": "r²SCAN", "program": "The DFT code and BoltzTraP2 26.3.1", "known_error": "In our tests on 28 metals, its plasma frequencies missed the measured ones by 13% in the median and were mostly too high, most of all in the magnets Fe and FeSn, at 1.7 and 2.6 times the measured."}, "notes": ["BoltzTraP2 interpolated the bands from 1214 irreducible k-points. The sums over the Fermi surface are at 300 K, without spin–orbit coupling. The plasma frequency is Drude's, unscreened. All electrons are taken to have one mean free path λ, which isn't calculated. Correlations that make electrons heavier are left out.", "These are the figures of the magnetic order that is given, and can change much with that order.", "The remaining notes are on the crystal's structure and ground state.", "r²SCAN can give a metal moments that are too large, or that the real one lacks, and can choose the wrong order."], "caution": "The crystal's structure or ground state is in some doubt; see the notes after the results.", "values": {"plasma_frequency_eV": 2.71, "rms_fermi_velocity_1e5_m_per_s": 2.32, "resistivity_times_mean_free_path_1e-16_ohm_m2": 17.6, "lowest_plasma_frequency_eV": 2.24, "highest_plasma_frequency_eV": 3.05, "resistivity_times_mean_free_path_along_best_axis_1e-16_ohm_m2": 15.0, "resistivity_times_mean_free_path_along_worst_axis_1e-16_ohm_m2": 24.7, "spin_polarisation_of_current_percent": 10}, "structure": {"cell": {"a": 8.42, "b": 3.809, "c": 8.146, "beta": 107.18}, "sites": [["Ti", "4i", 0.0305, 0, 0.3459], ["Ti", "4i", 0.3393, 0, 0.1094], ["Ni", "2a", 0, 0, 0], ["Ni", "4i", 0.3437, 0, 0.4458], ["Pd", "4i", 0.3205, 0, 0.7724]], "relaxed_in": "r²SCAN", "starting_structure": "a calculated one from the Alexandria database"}, "ground_state": {"method": "r²SCAN", "program": "dft", "energy_above_hull_meV_per_atom": 93, "magnetic_order": "ferromagnetic", "kind_of_order_is_decided_in_this_method": false}, "notes_on_the_results": {"notes": ["The plasma frequency is 3.05 eV at 12° from [10−1], 2.77 along b and 2.24 at 14° from [101], with a root mean square of 2.71.", "The resistivity times λ is 15.0 × 10⁻¹⁶ Ω m² along b, 15.7 at 18° from a and 24.7 at 18° from the normal to the ab plane, with a harmonic mean of 17.6.", "The mean plasma frequency is 2.01 eV for the majority spin and 1.81 eV for the minority spin, which add in squares. In these sums the two spins have 0.57 and 0.15 states per eV and atom, with root-mean-square velocities of 1.93 and 3.43 × 10⁵ m/s. With one relaxation time, the current's spin polarisation is 10%, in favour of the majority spin.", "The remaining notes are on the crystal's structure and ground state.", "The magnetic order is undecided, since the lowest states are too close to rank with confidence."]}, "run_times": {"this_property": ["r²SCAN single point with band energies, 7 runs (9 atoms, 784 k-points, spin-polarised): from 19 s (bands at 164 k-points) to 1.8 min (bands at 405 k-points) on 16 vCPUs, summing to 5.7 min.", "BoltzTraP2, band interpolation and Boltzmann transport, 3 runs (9 atoms): from 5 s (13 bands, 164 irreducible k-points) to 9 s (14 bands, 1,214 irreducible k-points) on 4 vCPUs (AMD EPYC), summing to 20 s.", "Together these used 93 vCPU-minutes."]}}